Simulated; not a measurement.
{"formula": "Cu2MoS4", "space_group": "I-42m", "property": "relaxed structure and formation energy", "method": {"name": "r²SCAN+rVV10", "program": "dft", "known_error": "On layered crystals in our tests, it missed measured formation enthalpies by 0.08 eV per atom and volumes by 1.9% on average. Its competing phases and elements may have used any of our builds. Put on one zero, their energies agreed within 0.13 meV per atom in nine of ten, but about one magnetic run in fifty ended in another state."}, "notes": ["A learned potential took the relaxation's first steps, and DFT finished it. No distortion of lower symmetry was looked for, except any that an order of spins or orbitals brings, so the crystal may be unstable against one.", "The hull is built from a list of measured and predicted phases of these elements, in the same method. Most of those were relaxed by a learned potential and then loosely by DFT, which in a few left the potential's cell as it was.", "In our tests the cohesive energies of 22 transition metals missed by 0.4 eV per atom on average, and a compound carries its elements' errors in proportion.", "The formation energy is relative to fcc Cu, bcc Mo and orthorhombic S₈.", "r²SCAN+rVV10 puts Cu's and Ag's filled d levels too high, so such a compound's gap is typically 0.6 to 1.1 eV too narrow, and can close."], "values": {"formation_energy_eV_per_atom": -0.523, "energy_above_hull_meV_per_atom": 69, "cohesive_energy_eV_per_atom": 4.32, "band_gap_eV": 1.21, "gap_is_direct": false, "least_direct_gap_eV": 1.57, "density_g_per_cm3": 4.02, "volume_Å3_per_atom": 20.75, "magnetic_order": "none", "dimensions_of_bonding": 2, "is_polar": false, "nearest_neighbours_Å": {"Mo–S": 2.23, "Cu–S": 2.29}, "neighbours": {"Cu": "4 S at 2.29 Å and 2 Mo at 2.68 Å [CuS₄ tetrahedron, angles 105 to 112°]", "Mo": "4 S at 2.23 Å and 4 Cu at 2.68 Å [MoS₄ tetrahedron]", "S": "1 Mo at 2.23 Å and 2 Cu at 2.29 Å"}, "shortest_distances_of_other_pairs_Å": {"Cu–Cu": 3.8}, "lowest_mixture_of_other_formulas": [{"formula": "CuS", "space_group": "R-3m", "share_of_atoms": 0.571, "formation_energy_eV_per_atom": -0.291, "structure_is_from": "our own calculations"}, {"formula": "MoS2", "space_group": "P6_3/mmc", "share_of_atoms": 0.429, "formation_energy_eV_per_atom": -0.991, "structure_is_from": "the Materials Project"}], "energy_above_that_mixture_meV_per_atom": 69}, "structure": {"cell": {"a": 5.367, "c": 10.085}, "sites": [["Cu", "4c", 0, 0.5, 0], ["Mo", "2a", 0, 0, 0], ["S", "8i", 0.24, 0.24, 0.1277]], "relaxed_in": "r²SCAN+rVV10", "before_relaxation": {"source": "a calculated one, made by putting other elements into a structure from the Materials Project or the Crystallography Open Database and relaxing it with the learned potential PET-OMat", "space_group": "I-42m", "cell": {"a": 5.432, "c": 10.46}, "sites": [["Cu", "4c", 0, 0.5, 0], ["Mo", "2a", 0, 0, 0], ["S", "8i", 0.2377, 0.2377, 0.1237]]}}, "notes_on_the_results": {"notes": ["Through its 4 S, Cu shares edges with 2 Mo, and corners with 4 Cu (Cu–S–Cu 112°). Through its 4 S, Mo shares edges with 4 Cu.", "The strongest bonds, judged by their lengths, form layers, and the shortest contact between those is S–S at 3.65 Å.", "The CuS in the mixture lies 8 meV per atom below a measured form, which is in space group P6_3/mmc (COD 9009723).", "Another structure of this formula, one built by analogy with a form of Cu₂WS₄, in space group P-42m, lies 7 meV per atom above the crystal.", "The relaxed crystal is itself among the listed phases, one built by analogy with a form of Cu₂WS₄.", "No moments survive from a start with parallel spins.", "The band gap is indirect, from the zone-boundary point k = (0.5, 0.5, 0) to the zone-boundary point k = (0, 0, 1). The least direct gap lies at the zone-boundary point k = (0.5, 0.5, 0). Here k is in the reciprocal axes of the conventional cell."]}, "run_times": {"relaxation_and_ground_state": ["r²SCAN+rVV10 single point (7 atoms, 75 k-points, spin-polarised): 5 s on 4 vCPUs (AMD EPYC 9R05).", "r²SCAN+rVV10 relaxation, 2 runs (7 atoms): 8 s (75 k-points, 7 steps) and 11 s (245 k-points, 2 steps) on 4 vCPUs (Intel Xeon 6975P-C).", "r²SCAN+rVV10 single point with band energies, 3 runs (7 atoms, 75 k-points): from 4 s (bands at 28 k-points) to 6 s (bands at 12 k-points) on 4 vCPUs, summing to 16 s.", "Together these used 2.7 vCPU-minutes."]}}